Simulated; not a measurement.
{"formula": "MgCu4Sn", "space_group": "F-43m", "property": "Bader charges", "method": {"name": "r²SCAN, with Bader's analysis of the density", "program": "our DFT code", "known_error": "In our tests on over 100 crystals, our DFT code's and VASP's mean charges of an element differed by 0.01 e in the median, and by about 0.3 e at most, in perchlorates, where our DFT code's match a calculation with all the electrons."}, "notes": ["A Bader charge is not an oxidation state: in a salt it's usually smaller, and in an alloy it also counts how the atoms share the space.", "Our own script averages the atoms' charges, and gives any maximum of the density on a bond between two like atoms of a non-metal or metalloid to those atoms.", "Electrons between the atoms, as in an electride, count as an atom's unless the density has a maximum there.", "The values leave out spin–orbit coupling."], "structure": {"cell": {"a": 6.989}, "sites": [["Mg", "4a", 0, 0, 0], ["Cu", "16e", 0.6255, 0.6255, 0.6255], ["Sn", "4c", 0.25, 0.25, 0.25]], "relaxed_in": "r²SCAN", "starting_structure": "a calculated one from the Materials Project"}, "values": {"mean_charges_e": {"Mg": 1.62, "Cu": -0.36, "Sn": -0.19}, "mean_basin_volumes_Å3": {"Mg": 5.8, "Cu": 14.3, "Sn": 22.5}}, "ground_state": {"method": "r²SCAN", "program": "our DFT code", "energy_above_hull_meV_per_atom": 0, "magnetic_order": "none"}, "run_times": {"this_property": ["Our DFT code, r²SCAN single point with Bader charges (6 atoms, 1,024 k-points): 16 s on 4 vCPUs (AMD EPYC)."]}}